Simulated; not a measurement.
{"material": "amorphous Ga₀.₈Ta₀.₂O₁.₇ on monolayer WS₂", "family": "amorphous insulators on monolayer channels", "design": {"channel": "WS2", "host": "Ga", "guest": "Ta", "share": 0.2, "nitrogen": 0}, "what": "one periodic stack of amorphous Ga₀.₈Ta₀.₂O₁.₇ and monolayer WS₂, with two interfaces", "formula": "Ga37Ta9W12H8O82S24", "method": "A stack is periodic, with one perfect trigonal prismatic sheet of 12 formula units between the two faces of a film of the insulator. The film was melted and quenched alone by the learned potential PET-MAD, with every mass set to 25 u, and four hydrogens on each face, which extra anions balance (two H₂O in an oxide). Restraints kept it within 21 Å, the anions apart, and each hydrogen on an anion near its face. That potential, with D3's dispersion, laid the sheet on the film and set the stack's height. Then r²SCAN+rVV10 relaxed its atoms for up to about eight steps at Γ, and r²SCAN at one other k-point lined up the sheet and the film's middle by the potentials at their atoms. The insulator's edges are medians over 6 cells of the glass alone, which PET-MAD quenched and r²SCAN relaxed. They are from PBE0 with 1/ε∞ of exact exchange, in one snapshot of PET-MAD's zero-point and 300 K vibrations. The sheet is cut from the 2H crystal, as r²SCAN+rVV10 relaxes that. Its edges are the free sheet's in HSE06, each moved as spin–orbit coupling moves r²SCAN's. The code is our DFT code, but for the crystal, the spin–orbit shifts and the glass's ε∞, which are VASP's.", "check_against_measurements": {"summary": "This method failed its check, against 20 barriers for holes by photoemission on MoS₂ and WS₂ of one or more layers. A change of insulator was 1.31 eV off (root mean square), where 0.5 was allowed and predicting no change gives 1.28. The values were 1.0 eV off, and the worst, one each of TiO₂ and ZnO, 2.5 eV. Three changes of channel on silica were 0.95 eV off, against 0.57. Six conduction edges by internal photoemission were from 0.4 eV too low to 1.4 eV too high. These figures are from before hydrogen was tethered to the anions in the melt. The channel's gap, which the barrier for electrons subtracts, is unchecked, as are the density, the permittivity and the bonds.", "properties": {}}, "caveats": ["The barriers rest on the dipoles of the film's faces, which the potential and the assumed amount of hydrogen set, and the standard errors leave that out. The potential feels no long-range field, and nothing keeps a film unpolarised. So a stack's barriers are for the film's middle, between faces whose own can differ by 2 eV. An insulator that is grown on a sheet may meet it quite differently, and its screening of the sheet's gap isn't included.", "A stack has a gap if r²SCAN gives it over 0.3 eV at its one k-point. The others are averaged in, and the mean is unsound if they are the majority.", "By our own rule, a cell is partly crystallised if its cations' strongest Bragg peak is over half a perfect crystal's. Glassy ones have 0.15 to 0.4 of it, and some lie between.", "The hybrid's gaps of these glasses can miss those of real films by about 2 eV either way. Silica's is 9.9 eV against a measured 8.9 (Afanas'ev and Stesmans, 2000).", "The quick quench leaves defects in some films, such as molecules of water, or silicon with under four anions."], "this_stack": {"electron_barrier_ev": 0.4, "hole_barrier_ev": 2.984, "r2scan_gap_at_one_k_point_ev": 2.281}, "mean_of_all_stacks": {"electron_barrier_ev": 0.358, "hole_barrier_ev": 3.028, "percent_with_a_gap": 100.0}, "partly_crystallised": false, "strongest_bragg_peak_of_the_cations": 0.258, "closest_pair_across_without_hydrogen": {"atoms": "S–O", "angstrom": 2.85}, "hydrogens_on_no_anion": 0, "oxygens_with_two_or_more_hydrogens": 1, "quench_ps": 15.3, "structure_from_learned_potential": {"lattice_angstrom": [[10.97, 0.0, 0.0], [-5.485, 9.5, 0.0], [0.0, 0.0, 24.002]], "sites_fractional": [["W", 0.164, 0.6798, 0.0597], ["S", 0.8313, 0.3466, 0.9939], ["S", 0.8295, 0.3455, 0.1237], ["W", 0.3304, 0.0123, 0.0586], ["S", 0.9975, 0.6804, 0.9948], ["S", 0.9968, 0.6791, 0.1245], ["W", 0.165, 0.1795, 0.0584], ["S", 0.8302, 0.8447, 0.994], ["S", 0.8299, 0.8471, 0.1239], ["W", 0.3316, 0.5119, 0.0595], ["S", 0.9978, 0.18, 0.9933], ["S", 0.998, 0.1782, 0.123], ["W", 0.4956, 0.845, 0.058], ["S", 0.1648, 0.512, 0.9959], ["S", 0.1635, 0.5118, 0.1246], ["W", 0.4968, 0.3456, 0.0585], ["S", 0.1634, 0.0118, 0.9935], ["S", 0.1647, 0.014, 0.1241], ["W", 0.6636, 0.6788, 0.059], ["S", 0.3309, 0.3464, 0.9933], ["S", 0.3306, 0.3449, 0.1241], ["W", 0.831, 0.0126, 0.0582], ["S", 0.4969, 0.6786, 0.9938], ["S", 0.4976, 0.6802, 0.1239], ["W", 0.6634, 0.1796, 0.0582], ["S", 0.3288, 0.8444, 0.9933], ["S", 0.331, 0.8467, 0.1239], ["W", 0.8306, 0.5127, 0.059], ["S", 0.497, 0.1789, 0.9932], ["S", 0.4976, 0.1792, 0.1235], ["W", 0.9975, 0.8465, 0.0594], ["S", 0.6645, 0.5129, 0.9937], ["S", 0.6636, 0.5123, 0.1239], ["W", 0.9965, 0.3448, 0.0594], ["S", 0.6635, 0.0122, 0.993], ["S", 0.6633, 0.0126, 0.1218], ["Ga", 0.4053, 0.3703, 0.3909], ["O", 0.9659, 0.3092, 0.8506], ["O", 0.1851, 0.8842, 0.4194], ["Ga", 0.0615, 0.946, 0.5352], ["O", 0.3606, 0.6031, 0.2947], ["O", 0.8259, 0.1544, 0.2174], ["O", 0.1876, 0.3285, 0.719], ["O", 0.105, 0.4615, 0.3578], ["Ga", 0.5716, 0.6532, 0.6988], ["Ga", 0.8643, 0.2244, 0.7889], ["O", 0.9458, 0.57, 0.4053], ["Ga", 0.63, 0.9514, 0.7595], ["O", 0.6817, 0.9719, 0.3163], ["O", 0.986, 0.6154, 0.7936], ["O", 0.6141, 0.62, 0.5138], ["Ga", 0.8217, 0.0172, 0.3684], ["O", 0.4351, 0.5897, 0.7512], ["Ga", 0.2756, 0.7641, 0.7158], ["O", 0.3818, 0.327, 0.5452], ["O", 0.1488, 0.0858, 0.7951], ["O", 0.2137, 0.603, 0.6669], ["Ga", 0.8352, 0.6857, 0.6297], ["Ga", 0.8678, 0.2417, 0.6616], ["Ga", 0.1174, 0.9326, 0.6679], ["O", 0.2555, 0.054, 0.5206], ["O", 0.7114, 0.0341, 0.4301], ["O", 0.8749, 0.3782, 0.6196], ["Ga", 0.2647, 0.283, 0.7809], ["O", 0.9571, 0.4036, 0.271], ["Ga", 0.3336, 0.5918, 0.4701], ["Ga", 0.1448, 0.6774, 0.8413], ["Ga", 0.3794, 0.8922, 0.5474], ["Ga", 0.9879, 0.5383, 0.3288], ["O", 0.3001, 0.6662, 0.8725], ["O", 0.6792, 0.8419, 0.7142], ["O", 0.809, 0.2195, 0.5263], ["O", 0.1618, 0.271, 0.2472], ["O", 0.4236, 0.2213, 0.4158], ["Ta", 0.7969, 0.3904, 0.5529], ["Ga", 0.2686, 0.6476, 0.3548], ["O", 0.6851, 0.4001, 0.4832], ["O", 0.4527, 0.9857, 0.4817], ["Ga", 0.1636, 0.8852, 0.3428], ["O", 0.6742, 0.1413, 0.7783], ["Ta", 0.401, 0.6066, 0.8285], ["O", 0.9752, 0.9476, 0.7042], ["O", 0.4305, 0.3125, 0.756], ["O", 0.9556, 0.1385, 0.6415], ["O", 0.7182, 0.4162, 0.7711], ["O", 0.1834, 0.3616, 0.6001], ["O", 0.9605, 0.5183, 0.5129], ["O", 0.7554, 0.9186, 0.5239], ["O", 0.3656, 0.625, 0.5452], ["Ga", 0.8215, 0.9554, 0.6658], ["Ga", 0.5267, 0.0203, 0.653], ["Ga", 0.1042, 0.3295, 0.4033], ["Ga", 0.9845, 0.2409, 0.259], ["O", 0.4742, 0.3533, 0.32], ["Ta", 0.0746, 0.6924, 0.4714], ["O", 0.5612, 0.1443, 0.2685], ["O", 0.96, 0.1584, 0.4244], ["O", 0.4535, 0.0145, 0.3754], ["O", 0.1845, 0.3956, 0.4742], ["Ga", 0.1655, 0.1662, 0.3062], ["O", 0.5559, 0.6126, 0.8678], ["O", 0.523, 0.8663, 0.2356], ["O", 0.426, 0.0923, 0.8058], ["O", 0.4382, 0.5339, 0.4224], ["O", 0.2638, 0.4066, 0.8317], ["Ga", 0.1449, 0.2239, 0.6541], ["Ga", 0.2002, 0.2903, 0.5303], ["Ga", 0.1409, 0.4708, 0.7269], ["O", 0.1684, 0.8501, 0.8528], ["O", 0.9521, 0.6696, 0.6848], ["O", 0.2091, 0.8908, 0.7235], ["Ga", 0.545, 0.7753, 0.2996], ["Ga", 0.6257, 0.686, 0.4373], ["Ga", 0.3814, 0.1644, 0.5823], ["O", 0.6891, 0.5759, 0.3939], ["O", 0.7115, 0.0681, 0.6633], ["O", 0.0168, 0.5354, 0.8934], ["O", 0.1591, 0.7177, 0.3212], ["O", 0.27, 0.0724, 0.3159], ["Ta", 0.5882, 0.7572, 0.5605], ["Ga", 0.3349, 0.0463, 0.4506], ["O", 0.7497, 0.8028, 0.6127], ["O", 0.8249, 0.7553, 0.7901], ["Ta", 0.8473, 0.0934, 0.492], ["O", 0.2321, 0.6618, 0.4343], ["O", 0.9485, 0.3451, 0.7274], ["O", 0.5796, 0.2774, 0.5722], ["O", 0.4596, 0.7745, 0.368], ["O", 0.6835, 0.3022, 0.3657], ["O", 0.7615, 0.5406, 0.579], ["O", 0.6994, 0.5958, 0.6915], ["Ga", 0.5784, 0.4405, 0.5352], ["O", 0.3779, 0.9972, 0.6078], ["O", 0.6689, 0.7074, 0.2857], ["O", 0.575, 0.8281, 0.8194], ["O", 0.0348, 0.1095, 0.5251], ["O", 0.2333, 0.1242, 0.6387], ["O", 0.8777, 0.9348, 0.865], ["Ta", 0.551, 0.2368, 0.7581], ["Ga", 0.2402, 0.9772, 0.7991], ["O", 0.7705, 0.8303, 0.3924], ["O", 0.5218, 0.8796, 0.5853], ["Ta", 0.8446, 0.6076, 0.7514], ["O", 0.5392, 0.182, 0.6855], ["Ta", 0.504, 0.1784, 0.3368], ["Ga", 0.5175, 0.9141, 0.4236], ["O", 0.4621, 0.8913, 0.7125], ["O", 0.9782, 0.789, 0.4906], ["Ga", 0.2993, 0.5504, 0.6135], ["O", 0.8436, 0.5726, 0.3047], ["O", 0.0173, 0.8534, 0.6033], ["O", 0.4896, 0.6215, 0.6282], ["O", 0.526, 0.7716, 0.473], ["O", 0.9709, 0.1182, 0.3187], ["O", 0.2217, 0.2783, 0.3705], ["O", 0.9882, 0.8606, 0.325], ["O", 0.8516, 0.0563, 0.7707], ["Ta", 0.8044, 0.7089, 0.3323], ["Ga", 0.752, 0.4516, 0.4136], ["Ga", 0.7054, 0.7776, 0.8428], ["O", 0.2233, 0.6296, 0.7731], ["Ga", 0.6622, 0.0562, 0.2528], ["O", 0.2011, 0.7609, 0.531], ["Ga", 0.9523, 0.9662, 0.7822], ["H", 0.4947, 0.8202, 0.1999], ["H", 0.8802, 0.3868, 0.2466], ["H", 0.3152, 0.5227, 0.27], ["H", 0.5406, 0.4359, 0.2998], ["H", 0.0625, 0.3267, 0.8491], ["H", 0.9313, 0.906, 0.8881], ["H", 0.982, 0.4389, 0.8745], ["H", 0.0773, 0.5347, 0.923]]}, "structure_after_r2scan": {"lattice_angstrom": [[10.97, 0.0, 0.0], [-5.485, 9.5, 0.0], [0.0, 0.0, 24.002]], "sites_fractional": [["W", 0.1643, 0.6819, 0.0609], ["S", 0.8313, 0.3487, 0.9949], ["S", 0.8302, 0.3481, 0.1255], ["W", 0.3313, 0.015, 0.0601], ["S", 0.9981, 0.6837, 0.9958], ["S", 0.9976, 0.6818, 0.1264], ["W", 0.1655, 0.1823, 0.06], ["S", 0.8314, 0.8476, 0.9953], ["S", 0.8306, 0.849, 0.126], ["W", 0.3328, 0.5145, 0.0605], ["S", 0.9984, 0.1821, 0.9945], ["S", 0.9989, 0.1808, 0.125], ["W", 0.497, 0.8473, 0.0595], ["S", 0.1655, 0.5144, 0.9967], ["S", 0.165, 0.5142, 0.1261], ["W", 0.4982, 0.3483, 0.0598], ["S", 0.1642, 0.0147, 0.9948], ["S", 0.1657, 0.0164, 0.1259], ["W", 0.6644, 0.6813, 0.0603], ["S", 0.332, 0.3486, 0.9943], ["S", 0.3322, 0.348, 0.1257], ["W", 0.8315, 0.0154, 0.0598], ["S", 0.4981, 0.681, 0.9946], ["S", 0.498, 0.6814, 0.1256], ["W", 0.6643, 0.1818, 0.0596], ["S", 0.3299, 0.8475, 0.9946], ["S", 0.3316, 0.8486, 0.1255], ["W", 0.8315, 0.5155, 0.0604], ["S", 0.4973, 0.1813, 0.9943], ["S", 0.4981, 0.1818, 0.1253], ["W", 0.9983, 0.8491, 0.0611], ["S", 0.6654, 0.5155, 0.9947], ["S", 0.6643, 0.5146, 0.1257], ["W", 0.9971, 0.3473, 0.0607], ["S", 0.6643, 0.0146, 0.994], ["S", 0.6633, 0.0145, 0.1238], ["Ga", 0.4054, 0.3687, 0.3919], ["O", 0.9682, 0.3116, 0.8485], ["O", 0.1827, 0.8824, 0.4196], ["Ga", 0.0617, 0.9453, 0.5341], ["O", 0.3546, 0.606, 0.2928], ["O", 0.8264, 0.1584, 0.2191], ["O", 0.188, 0.3271, 0.7183], ["O", 0.1027, 0.4606, 0.3586], ["Ga", 0.573, 0.6515, 0.6983], ["Ga", 0.8647, 0.2241, 0.7876], ["O", 0.9447, 0.5714, 0.4045], ["Ga", 0.631, 0.9506, 0.7584], ["O", 0.6846, 0.967, 0.3157], ["O", 0.9883, 0.6172, 0.7922], ["O", 0.6133, 0.6174, 0.5135], ["Ga", 0.8241, 0.0152, 0.3682], ["O", 0.4355, 0.5889, 0.7501], ["Ga", 0.2763, 0.7628, 0.715], ["O", 0.3816, 0.3249, 0.5448], ["O", 0.1508, 0.0865, 0.794], ["O", 0.2154, 0.6022, 0.6662], ["Ga", 0.837, 0.6855, 0.6283], ["Ga", 0.8684, 0.2403, 0.6606], ["Ga", 0.1163, 0.9286, 0.6673], ["O", 0.2557, 0.0524, 0.52], ["O", 0.7117, 0.0325, 0.4295], ["O", 0.8768, 0.3774, 0.6183], ["Ga", 0.2674, 0.2832, 0.7798], ["O", 0.9621, 0.4091, 0.2697], ["Ga", 0.3325, 0.5911, 0.4698], ["Ga", 0.1469, 0.6774, 0.8405], ["Ga", 0.3769, 0.8873, 0.5476], ["Ga", 0.987, 0.5389, 0.3279], ["O", 0.3023, 0.6664, 0.8716], ["O", 0.6792, 0.8405, 0.7129], ["O", 0.8076, 0.2174, 0.5256], ["O", 0.1662, 0.2778, 0.2492], ["O", 0.4236, 0.2199, 0.4166], ["Ta", 0.7955, 0.3879, 0.5523], ["Ga", 0.2666, 0.6468, 0.3549], ["O", 0.6842, 0.3981, 0.4825], ["O", 0.451, 0.9812, 0.4822], ["Ga", 0.1607, 0.884, 0.343], ["O", 0.6751, 0.1413, 0.7762], ["Ta", 0.4028, 0.6062, 0.8278], ["O", 0.9776, 0.95, 0.7034], ["O", 0.432, 0.313, 0.7531], ["O", 0.9563, 0.1378, 0.6405], ["O", 0.72, 0.4168, 0.7704], ["O", 0.1845, 0.3596, 0.5998], ["O", 0.9583, 0.5159, 0.5116], ["O", 0.7541, 0.9176, 0.5239], ["O", 0.3653, 0.6233, 0.5449], ["Ga", 0.8219, 0.9547, 0.6649], ["Ga", 0.5266, 0.0189, 0.6526], ["Ga", 0.1035, 0.3281, 0.4033], ["Ga", 0.987, 0.2444, 0.2592], ["O", 0.4719, 0.3512, 0.3203], ["Ta", 0.0732, 0.6909, 0.4712], ["O", 0.5571, 0.1375, 0.2695], ["O", 0.9611, 0.1557, 0.4245], ["O", 0.4519, 0.0141, 0.3769], ["O", 0.184, 0.3952, 0.4743], ["Ga", 0.1665, 0.1675, 0.3067], ["O", 0.5578, 0.6112, 0.8661], ["O", 0.5262, 0.8654, 0.2341], ["O", 0.4282, 0.0953, 0.805], ["O", 0.4368, 0.5334, 0.4219], ["O", 0.2659, 0.4062, 0.8305], ["Ga", 0.1449, 0.2213, 0.6538], ["Ga", 0.2001, 0.2889, 0.5299], ["Ga", 0.1423, 0.4701, 0.7263], ["O", 0.1711, 0.8504, 0.8512], ["O", 0.956, 0.6741, 0.6837], ["O", 0.2116, 0.8911, 0.7228], ["Ga", 0.5417, 0.7729, 0.2992], ["Ga", 0.6246, 0.6837, 0.4372], ["Ga", 0.3805, 0.1618, 0.582], ["O", 0.6872, 0.5732, 0.3941], ["O", 0.7117, 0.0669, 0.6615], ["O", 0.0179, 0.5369, 0.8927], ["O", 0.1584, 0.718, 0.321], ["O", 0.2689, 0.0711, 0.3167], ["Ta", 0.5875, 0.7548, 0.5602], ["Ga", 0.3359, 0.0437, 0.4501], ["O", 0.7501, 0.8017, 0.6119], ["O", 0.8253, 0.7543, 0.7883], ["Ta", 0.8471, 0.0918, 0.4917], ["O", 0.2313, 0.6619, 0.4344], ["O", 0.9497, 0.3448, 0.726], ["O", 0.5791, 0.2746, 0.5716], ["O", 0.4579, 0.7744, 0.3678], ["O", 0.6826, 0.3007, 0.3648], ["O", 0.7613, 0.539, 0.5783], ["O", 0.7007, 0.594, 0.6902], ["Ga", 0.5778, 0.4378, 0.5349], ["O", 0.3769, 0.9944, 0.6075], ["O", 0.6628, 0.7015, 0.2869], ["O", 0.5772, 0.8278, 0.8183], ["O", 0.0359, 0.1085, 0.5245], ["O", 0.2335, 0.122, 0.6382], ["O", 0.8792, 0.9354, 0.8626], ["Ta", 0.5529, 0.2376, 0.7566], ["Ga", 0.2428, 0.9786, 0.798], ["O", 0.7713, 0.828, 0.3932], ["O", 0.5207, 0.8767, 0.5852], ["Ta", 0.8463, 0.6081, 0.7502], ["O", 0.5412, 0.1821, 0.6842], ["Ta", 0.5018, 0.1767, 0.3367], ["Ga", 0.5179, 0.9131, 0.4238], ["O", 0.4625, 0.8911, 0.7121], ["O", 0.976, 0.7869, 0.4903], ["Ga", 0.3001, 0.548, 0.6132], ["O", 0.8397, 0.5698, 0.3046], ["O", 0.0173, 0.8537, 0.6023], ["O", 0.4907, 0.6191, 0.6276], ["O", 0.5255, 0.7697, 0.4729], ["O", 0.9725, 0.1195, 0.3185], ["O", 0.2221, 0.2772, 0.3716], ["O", 0.9855, 0.8586, 0.3254], ["O", 0.8522, 0.0563, 0.7686], ["Ta", 0.8016, 0.7065, 0.3323], ["Ga", 0.7513, 0.4496, 0.413], ["Ga", 0.707, 0.7765, 0.8415], ["O", 0.224, 0.6287, 0.7724], ["Ga", 0.6628, 0.0542, 0.2536], ["O", 0.1977, 0.7581, 0.5314], ["Ga", 0.9543, 0.9679, 0.7813], ["H", 0.4373, 0.8395, 0.2166], ["H", 0.8862, 0.3917, 0.2444], ["H", 0.3138, 0.5193, 0.2714], ["H", 0.5415, 0.4333, 0.3004], ["H", 0.0635, 0.3259, 0.8481], ["H", 0.9343, 0.9122, 0.8875], ["H", 0.9833, 0.4405, 0.8741], ["H", 0.076, 0.5356, 0.9233]]}, "definitions": "The barrier for holes is the channel's valence edge less the insulator's, and that for electrons is the insulator's conduction edge less the channel's. By our own rule, the glass's valence edge passes over one filled level for every 20 anions, which in oxides usually puts it 0.2 to 0.7 eV under the highest, and with nitrogen can put it further. Its conduction edge passes over up to as many empty levels that are spread over fewer than ten atoms.", "run_times": ["r²SCAN and HSE06 on the channel in our DFT code, 2 runs (3 to 12 atoms): 22 to 28 s each on 16 vCPUs (AMD EPYC, Intel Xeon).", "melt, quench and vibrations of the glass with PET-MAD, 6 runs (119 atoms): 1,304 to 4,100 s each on 4 vCPUs (AMD EPYC, Intel Xeon).", "r²SCAN relaxation of the glass in our DFT code, 6 runs (119 atoms): 457 to 924 s each on 16 vCPUs (AMD EPYC, Intel Xeon).", "levels of the glass in our DFT code, once with HSE06 and twice with dielectric-dependent PBE0, 6 runs (119 atoms): 410 to 1,255 s each on 16 vCPUs (AMD EPYC, Intel Xeon).", "melt and quench of the film with PET-MAD, 16 runs (136 atoms): 1,053 to 2,653 s each on 4 vCPUs (AMD EPYC, Intel Xeon).", "relaxation of the sheet on the film with PET-MAD and D3, 16 runs (172 atoms): 337 to 1,108 s each on 4 vCPUs (AMD EPYC, Intel Xeon).", "r²SCAN+rVV10 relaxation of the stack in our DFT code, 16 runs (172 atoms): 67 to 192 s each on 16 vCPUs (AMD EPYC, Intel Xeon)."]}